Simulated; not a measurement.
{"formula": "Ni7Pt5", "space_group": "Pmmm", "property": "orbital make-up of the electronic states", "method": {"name": "r²SCAN, with Löwdin's projections of the states", "program": "our DFT code", "known_error": "In our tests on 61 crystals, our DFT code and VASP agreed within 0.05 eV on a centre and 1 point on a share nine times in ten, but another choice of orbitals often changes a share by 10 to 60% of itself, and typically moves a centre by 0.1 eV, or by 0.3 for an early metal's d and 0.7 for a metal's p."}, "notes": ["Our DFT code projects the states on free atoms' orbitals, made orthogonal by Löwdin's method, and our own script averages over energy, so counts and shares are approximate.", "A shell's centre is the mean energy of the middle 80% of its filled states, over all its element's atoms, and its marks are the means around their 10% and 90% points. Its count includes its share of the bonds, so a formally empty shell has one too.", "Energies are from the Fermi level, and states are counted down to −12 eV. A shell may have gaps between its marks, so its centre is a mean and needn't be a level. Weight in a distant band can pull a mark far out, and the centre too.", "Densities of states are of both spins, and are converged to about 5%, except beside narrow peaks and in dips. Those at the Fermi level are averaged over about 0.1 eV, so beside a steep edge they take in its tail.", "The rest of the states lies in shells that aren't named, such as most elements' outer s, or in no orbital, as between the atoms. Most metals' empty p shells aren't projected on, so their neighbours' counts and shares take in part of that weight.", "These states are calculated without spin–orbit coupling, which would split Pt 5d.", "The remaining notes are on the crystal's structure and ground state.", "Another structure of this formula, one from Alexandria in space group P2, lies 12 meV per atom below the crystal.", "r²SCAN can give a metal moments that are too large, or that the real one lacks, and can choose the wrong order."], "values": {"filled_shells": {"Ni 3d": {"electrons_per_atom": 8.7, "centre_eV": -2.19, "lower_mark_eV": -4.4, "upper_mark_eV": -0.7}, "Pt 5d": {"electrons_per_atom": 9.0, "centre_eV": -3.76, "lower_mark_eV": -6.1, "upper_mark_eV": -1.0}}, "states_at_the_fermi_level_per_eV_per_atom": 1.07, "mean_states_per_eV_per_atom_in_ranges_from_the_fermi_level": {"−1.5 to 0 eV": 1.57, "−0.3 to 0 eV": 1.04, "0 to 0.3 eV": 1.16, "0 to 1.5 eV": 0.64}, "shares_at_the_fermi_level_percent": {"Ni 3d": 71, "Pt 5d": 22, "the rest": 7}, "states_at_the_fermi_level_per_eV_per_atom_of_its_element": {"Ni 3d": 1.3, "Pt 5d": 0.56}}, "structure": {"cell": {"a": 3.692, "b": 5.27, "c": 7.887}, "sites": [["Ni", "1a", 0, 0, 0], ["Ni", "2r", 0, 0.5, 0.3254], ["Ni", "4v", 0.5, 0.2505, 0.1597], ["Pt", "1e", 0, 0.5, 0], ["Pt", "2p", 0.5, 0.2564, 0.5], ["Pt", "2q", 0, 0, 0.3138]], "relaxed_in": "r²SCAN", "starting_structure": "a calculated one from the Alexandria database"}, "ground_state": {"method": "r²SCAN", "program": "our DFT code", "energy_above_hull_meV_per_atom": 36, "magnetic_order": "ferromagnetic"}, "notes_on_the_results": {"notes": ["Within 1.5 eV of the Fermi level the density of states, per eV and atom and averaged over about 0.1 eV, is highest (2.35) at the lower end of that range. Within 1.5 eV of the Fermi level it is lowest (0.27) at +1.20 eV."]}, "run_times": {"this_property": ["Our DFT code, r²SCAN single point with density of states (12 atoms, 350 k-points, 2,106-point k-mesh for the density of states, spin-polarised): 3.5 min on 16 vCPUs (AMD EPYC)."]}}